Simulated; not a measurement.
{"formula": "KPdBrF2", "space_group": "Cmcm", "property": "orbital make-up of the electronic states", "method": {"name": "r²SCAN, with Löwdin's projections of the states", "program": "our DFT code", "known_error": "In our tests on 61 crystals, our DFT code and VASP agreed within 0.05 eV on a centre and 1 point on a share nine times in ten, but another choice of orbitals often changes a share by 10 to 60% of itself, and typically moves a centre by 0.1 eV, or by 0.3 for an early metal's d and 0.7 for a metal's p."}, "notes": ["Our DFT code projects the states on free atoms' orbitals, made orthogonal by Löwdin's method, and our own script averages over energy, so counts and shares are approximate.", "A shell's centre is the mean energy of the middle 80% of its filled states, over all its element's atoms, and its marks are the means around their 10% and 90% points. Its count includes its share of the bonds, so a formally empty shell has one too.", "What a shell has below the lowest energy that is counted, as in the 2s bands of N, O and F, is left out, so its count can be short.", "Energies are from the Fermi level, and states are counted down to −12 eV, or −17 for K 3p. A shell may have gaps between its marks, so its centre is a mean and needn't be a level. Weight in a distant band can pull a mark far out, and the centre too.", "Densities of states are of both spins, and are converged to about 5%, except beside narrow peaks and in dips. Those at the Fermi level are averaged over about 0.1 eV, so beside a steep edge they take in its tail.", "The empty d shell of K isn't projected on, though those of Ca, Sr and Ba are. So the other atoms' figures take in part of that weight, and can read up to about a fifth higher than they would beside one of those three.", "The rest of the states lies in shells that aren't named, such as most elements' outer s, or in no orbital, as between the atoms. Most metals' empty p shells aren't projected on, so their neighbours' counts and shares take in part of that weight.", "These states are calculated without spin–orbit coupling, which would split Br 4p."], "caution": "The crystal's structure or ground state is in some doubt; see the notes after the results.", "structure": {"cell": {"a": 3.843, "b": 13.061, "c": 7.468}, "sites": [["K", "4c", 0, 0.2684, 0.25], ["Pd", "4a", 0, 0, 0], ["Br", "4c", 0, 0.5226, 0.25], ["F", "8f", 0, 0.1507, 0.5397]], "relaxed_in": "r²SCAN", "starting_structure": "a calculated one from the Alexandria database"}, "values": {"filled_shells": {"K 3p": {"electrons_per_atom": 6.0, "centre_eV": -12.39, "lower_mark_eV": -12.5, "upper_mark_eV": -12.3}, "Pd 4d": {"electrons_per_atom": 8.6, "centre_eV": -2.62, "lower_mark_eV": -5.5, "upper_mark_eV": -1.1}, "Br 4p": {"electrons_per_atom": 5.2, "centre_eV": -3.94, "lower_mark_eV": -5.6, "upper_mark_eV": -1.5}, "F 2p": {"electrons_per_atom": 5.6, "centre_eV": -4.3, "lower_mark_eV": -5.8, "upper_mark_eV": -2.3}}, "states_at_the_fermi_level_per_eV_per_atom": 0.23, "mean_states_per_eV_per_atom_in_ranges_from_the_fermi_level": {"−1.5 to 0 eV": 0.41, "−0.3 to 0 eV": 0.21, "0 to 0.3 eV": 0.2, "0 to 1.5 eV": 0.27}, "shares_at_the_fermi_level_percent": {"Pd 4d": 54, "Br 4p": 30, "F 2p": 9, "the rest": 7}, "states_at_the_fermi_level_per_eV_per_atom_of_its_element": {"Pd 4d": 0.63, "Br 4p": 0.35, "F 2p": 0.053}}, "ground_state": {"method": "r²SCAN", "program": "our DFT code", "energy_above_hull_meV_per_atom": 40, "magnetic_order": "none"}, "notes_on_the_results": {"notes": ["Within 1.5 eV of the Fermi level the density of states, per eV and atom and averaged over about 0.1 eV, is highest (2.96) at the lower end of that range. Within 1.5 eV of the Fermi level it is lowest (0.000) at the upper end of that range.", "The remaining notes are on the crystal's structure and ground state.", "In our runs, under 1% of the halogen-rich crystals that began from a measured structure were metals without moments. So the real crystal may distort, split its valences or take moments, and have a gap, though HSE06 seldom opened one in such a metal's own structure."]}, "run_times": {"this_property": ["Our DFT code, r²SCAN single point with density of states, 4 runs (10 atoms, 2,916-point k-mesh for the density of states, spin-polarised): from 61 s to 3.1 min (both of those: 1,575 k-points) on 16 vCPUs, summing to 8.8 min."]}}